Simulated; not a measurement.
{"formula": "YWB4", "space_group": "Pbam", "property": "Seebeck coefficient against doping and temperature", "of": {"carriers": "electrons"}, "method": {"name": "Boltzmann equation at a constant relaxation time, on HSE06's bands with spin–orbit coupling, as our own script fitted them to its levels and r²SCAN's", "program": "The DFT code and BoltzTraP2 26.3.1", "known_error": "In our tests on 16 doped crystals with gaps under 1 eV in r²SCAN, it missed 66 measured coefficients by 20 μV/K in the median, and nine in ten by under 70. Our checks add no k-points between the lines that a note describes, so a value can occasionally be off by several times what they show, above all where many bands cross near an edge, as in a supercell."}, "notes": ["Each mass is that of one parabolic band with as many electrons and the same conductivity or Seebeck coefficient. Those are of the electrons alone, and count the undoped crystal's own among them.", "The values without an axis are for grains of all orientations side by side.", "While one sign of carrier conducts, the coefficient depends on how the relaxation time changes with energy, and not on its length. The second set of values has scattering in proportion to the density of states, which in doped crystals missed measurements by more, nearly always falling short, and sometimes had the wrong sign.", "The highest power factor is sought among the dopings of 10¹⁷ to 10²¹ per cm³ that give the coefficient the carriers' own sign, and leave the Fermi level within 0.5 eV of the gap.", "Doping only moves the Fermi level in the static crystal's bands, which is crude at 10²¹ per cm³. Phonon drag and polarons are left out, and whether the crystal can be so doped or so heated isn't calculated.", "The remaining notes are on the crystal's structure and ground state.", "In an intermetallic compound, boride, carbide or silicide of a transition metal, the gap in r²SCAN can be too wide as well as too narrow."], "caution": "Some of these results are doubtful; see the notes after them.", "structure": {"cell": {"a": 6.03, "b": 11.653, "c": 3.62}, "sites": [["Y", "4g", 0.1272, 0.1494, 0], ["W", "4g", 0.1297, 0.4161, 0], ["B", "4h", 0.024, 0.693, 0.5], ["B", "4h", 0.1136, 0.5472, 0.5], ["B", "4h", 0.1341, 0.9681, 0.5], ["B", "4h", 0.214, 0.8139, 0.5]], "relaxed_in": "r²SCAN", "starting_structure": "a calculated one from the Materials Project"}, "values": {"net_doping_per_cm3": [1e+18, 1e+19, 1e+20, 1e+21], "seebeck_coefficient_microvolt_per_K": {"300 K": [-572, -376, -193, -54], "600 K": [-141, -421, -270, -98], "900 K": [-61, -151, -294, -130]}, "seebeck_coefficient_with_scattering_by_density_of_states_microvolt_per_K": {"300 K": [-501, -306, -139, -21], "600 K": [-3, -346, -218, -61], "900 K": [40, -41, -235, -93]}, "seebeck_coefficient_by_axis_microvolt_per_K": {"a": {"300 K": [-584, -388, -202, -52], "600 K": [-368, -450, -273, -94], "900 K": [-243, -297, -304, -126]}, "b": {"300 K": [-557, -361, -182, -60], "600 K": [-470, -452, -269, -103], "900 K": [-337, -363, -311, -133]}, "c": {"300 K": [-571, -375, -191, -53], "600 K": [55, -381, -268, -99], "900 K": [85, -8, -276, -132]}}, "conductivity_over_relaxation_time_1e18_per_ohm_m_s": {"300 K": [0.056, 0.56, 5.6, 50], "600 K": [0.22, 0.57, 5.3, 47], "900 K": [1.5, 1.6, 5.1, 43]}, "conductivity_over_relaxation_time_by_axis_1e18_per_ohm_m_s": {"a": {"300 K": [0.056, 0.56, 5.8, 54], "600 K": [0.18, 0.59, 5.6, 51], "900 K": [1.2, 1.4, 5.3, 46]}, "b": {"300 K": [0.042, 0.42, 4.0, 34], "600 K": [0.1, 0.39, 3.6, 33], "900 K": [0.67, 0.82, 3.4, 30]}, "c": {"300 K": [0.071, 0.71, 7.1, 61], "600 K": [0.38, 0.74, 6.6, 58], "900 K": [2.7, 2.6, 6.4, 54]}}, "undoped_seebeck_coefficient_microvolt_per_K": {"300 K": 33, "600 K": -22, "900 K": -51}, "undoped_seebeck_coefficient_with_scattering_by_density_of_states_microvolt_per_K": {"300 K": 184, "600 K": 104, "900 K": 49}, "undoped_seebeck_coefficient_by_axis_microvolt_per_K": {"a": {"300 K": -394, "600 K": -288, "900 K": -235}, "b": {"300 K": -659, "600 K": -431, "900 K": -333}, "c": {"300 K": 338, "600 K": 169, "900 K": 94}}, "undoped_conductivity_over_relaxation_time_1e18_per_ohm_m_s": {"300 K": 0.0011, "600 K": 0.21, "900 K": 1.5}, "undoped_conductivity_over_relaxation_time_by_axis_1e18_per_ohm_m_s": {"a": {"300 K": 0.00071, "600 K": 0.15, "900 K": 1.2}, "b": {"300 K": 0.00045, "600 K": 0.087, "900 K": 0.65}, "c": {"300 K": 0.002, "600 K": 0.4, "900 K": 2.8}}, "undoped_carriers_of_each_sign_per_cm3": {"300 K": 8900000000000000.0, "600 K": 2e+18, "900 K": 1.7e+19}, "fermi_level_above_the_conduction_band_bottom_eV": {"300 K": [-0.1, -0.04, 0.03, 0.19], "600 K": [-0.22, -0.14, -0.02, 0.17], "900 K": [-0.23, -0.21, -0.08, 0.15]}, "conductivity_mass_in_electron_masses": {"300 K": [0.5, 0.5, 0.5, 0.57], "600 K": [0.53, 0.53, 0.53, 0.6], "900 K": [0.58, 0.58, 0.58, 0.65]}, "seebeck_mass_in_electron_masses": {"300 K": [1.8, 1.9, 1.9, 1.8], "600 K": [1.9, 1.9, 1.9, 1.8], "900 K": [1.8, 1.8, 1.8, 1.7]}, "highest_power_factor_over_relaxation_time_1e10_W_per_m_K2_s": {"300 K": 23, "600 K": 53, "900 K": 77}, "doping_at_that_power_factor_per_cm3": {"300 K": 2e+20, "600 K": 4e+20, "900 K": 6e+20}, "seebeck_coefficient_at_that_power_factor_microvolt_per_K": {"300 K": -141, "600 K": -155, "900 K": -164}, "gap_of_these_bands_eV": 0.44}, "ground_state": {"method": "r²SCAN", "program": "dft", "energy_above_hull_meV_per_atom": 0, "magnetic_order": "none"}, "notes_on_the_results": {"notes": ["The bands are r²SCAN's, corrected by a fit to HSE06's own levels at 51 k-points. Near the edges the fit misses a point that is left out of it by about 8 meV, on average.", "The bands have a gap of 0.44 eV. HSE06 was made self-consistent on a thin k-mesh, which can widen a narrow gap by about 0.05 eV.", "Within 0.3 eV of their bottom, the conduction bands have minima at a point near k = (0.37, 0, 0.1) (4 valleys), at a point near k = (0, 0, 0.22) (2 valleys, 0.16 eV higher), at a point near k = (0.28, 0.5, 0.13) (4 valleys, 0.18 eV higher) and at a point near k = (0.5, 0, 0.11) (2 valleys, 0.19 eV higher). Here k is in the reciprocal axes of the conventional cell. Valleys with a barrier of under 15 meV between them count as one. Where two bands cross, the interpolation can make the crossing look like a valley.", "The sums count the calculated bands' states within 1.2 eV of the band edges, with BoltzTraP2's limit on the Fermi function's argument (fd._FD_XMAX) set to 60. For the second set, our script finds the mean squared velocity at each energy in bins of 0.005 meV, on up to eight randomly shifted k-meshes.", "BoltzTraP2 interpolated the bands from 722 k-points that symmetry leaves distinct, and misses further points near the edges by about 1 meV. The crystal's lattice planes lie up to 11.7 Å apart, so each k-point near a band edge was put on a line of 12 across the zone, at right angles to those planes. As a check, the sums were repeated with lines of half as many, and with a Fourier series that is smoother from one line to the next, each time with other random shifts. That changes the given tables of Seebeck coefficients and conductivities by 2% or less, with a coefficient's size taken as at least 86 μV/K and at most 500.", "The undoped crystal's own electrons and holes change the coefficient by 10 μV/K or more up to 10¹⁹ per cm³ at 600 K and up to 10²⁰ at 900 K, and the second set's often at heavier doping and lower temperature too. Those values hang on the gap, and on giving electrons and holes the same relaxation time.", "The undoped values hang on the gap, and the coefficient above all on the assumption that electrons and holes have the same relaxation time. At 600 and 900 K the two sets disagree even in its sign, so the bands alone don't settle it. At 300 K they hold only for a perfect crystal, since a real one's defects can outnumber so few carriers."]}, "run_times": {"this_property": ["r²SCAN+SOC single point with band energies, 13 runs (24 atoms, 72 k-points): from 17 s (bands at 10 k-points) to 3.1 min (bands at 94 k-points) on 16 vCPUs, summing to 12 min.", "Gaussian-process model of a hybrid's correction to the bands, 4 runs: 2 to 3 s each on 4 vCPUs (AMD EPYC), summing to 9 s.", "HSE06+SOC single point with band energies, 4 runs (24 atoms, 20 k-points, light settings): from 2.2 min (bands at 9 k-points) to 3.0 min (bands at 12 k-points) on 16 vCPUs (AMD EPYC), summing to 10 min.", "BoltzTraP2, band interpolation and Boltzmann transport, 3 runs (24 atoms, 12 bands): from 39 s to 66 s (both of those: 722 irreducible k-points) on 4 vCPUs (AMD EPYC), summing to 2.7 min.", "BoltzTraP2, band interpolation and search for valleys (24 atoms, 12 bands, 446 irreducible k-points): 30 s on 4 vCPUs (AMD EPYC).", "Together these used 6.3 vCPU-hours."]}}